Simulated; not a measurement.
{"formula": "HfOSe", "space_group": "P2_13", "property": "Seebeck coefficient against doping and temperature", "of": {"carriers": "electrons"}, "method": {"name": "Boltzmann equation at a constant relaxation time, on HSE06's bands with spin–orbit coupling, as our own script fitted them to its levels and r²SCAN's", "program": "The DFT code and BoltzTraP2 26.3.1", "known_error": "In our only tests with gaps over 1 eV in r²SCAN, on three oxides and TiCoSb, whose gaps reach 2.2 eV, it fell short of all 14 measured coefficients, typically by a third."}, "notes": ["BoltzTraP2 interpolated the bands from 76 k-points that symmetry leaves distinct, and misses further points near the edges by about 4 meV.", "Each mass is that of one parabolic band with as many electrons and the same conductivity or Seebeck coefficient.", "While one sign of carrier conducts, the coefficient depends on how the relaxation time changes with energy, and not on its length. The second set of values has scattering in proportion to the density of states, which in doped crystals missed measurements by more, nearly always falling short, and sometimes had the wrong sign.", "Doping only moves the Fermi level in the static crystal's bands, which is crude at 10²¹ per cm³. Phonon drag and polarons are left out, and whether the crystal can be so doped or so heated isn't calculated.", "The remaining notes are on the crystal's structure and ground state.", "The gap in r²SCAN is typically 20 to 30% too narrow, by our tests.", "With spin–orbit coupling a gap in r²SCAN is usually too narrow, so it needn't be nearer the real one than the gap without."], "caution": "Some of these results are doubtful; see the notes after them.", "structure": {"cell": {"a": 5.806}, "sites": [["Hf", "4a", 0.3269, 0.3269, 0.3269], ["O", "4a", 0.9002, 0.9002, 0.9002], ["Se", "4a", 0.5902, 0.5902, 0.5902]], "relaxed_in": "r²SCAN", "starting_structure": "a calculated one from the Alexandria database"}, "values": {"net_doping_per_cm3": [1e+18, 1e+19, 1e+20, 1e+21], "seebeck_coefficient_microvolt_per_K": {"300 K": [-583, -387, -206, -91], "600 K": [-704, -506, -312, -139], "900 K": [-756, -558, -361, -172]}, "seebeck_coefficient_with_scattering_by_density_of_states_microvolt_per_K": {"300 K": [-502, -305, -125, -70], "600 K": [-628, -430, -241, -105], "900 K": [-695, -497, -302, -128]}, "conductivity_over_relaxation_time_1e18_per_ohm_m_s": {"300 K": [0.028, 0.28, 2.5, 19], "600 K": [0.021, 0.21, 2.1, 19], "900 K": [0.019, 0.19, 1.9, 17]}, "fermi_level_above_the_conduction_band_bottom_eV": {"300 K": [-0.11, -0.05, 0.02, 0.13], "600 K": [-0.29, -0.17, -0.05, 0.11], "900 K": [-0.49, -0.31, -0.13, 0.08]}, "conductivity_mass_in_electron_masses": {"300 K": [1.0, 1.0, 1.1, 1.5], "600 K": [1.3, 1.3, 1.3, 1.5], "900 K": [1.5, 1.5, 1.5, 1.6]}, "seebeck_mass_in_electron_masses": {"300 K": [2.0, 2.0, 2.2, 3.2], "600 K": [2.6, 2.6, 2.6, 2.7], "900 K": [2.6, 2.6, 2.6, 2.5]}, "highest_power_factor_over_relaxation_time_1e10_W_per_m_K2_s": {"300 K": 16, "600 K": 37, "900 K": 51}, "doping_at_that_power_factor_per_cm3": {"300 K": 9e+20, "600 K": 9e+20, "900 K": 1e+21}, "seebeck_coefficient_at_that_power_factor_microvolt_per_K": {"300 K": -96, "600 K": -150, "900 K": -172}, "with_a_coefficient_of_at_least_100_microvolt_per_K": {"highest_power_factor_over_relaxation_time_1e10_W_per_m_K2_s": {"300 K": 16}, "doping_at_that_power_factor_per_cm3": {"300 K": 8e+20}, "seebeck_coefficient_at_that_power_factor_microvolt_per_K": {"300 K": -101}}, "gap_of_these_bands_eV": 3.18}, "ground_state": {"method": "r²SCAN", "program": "dft", "energy_above_hull_meV_per_atom": 65, "magnetic_order": "none"}, "notes_on_the_results": {"notes": ["The bands are r²SCAN's, corrected by a fit to HSE06's own levels at 34 k-points. Near the edges the fit misses a point that is left out of it by about 3 meV, on average.", "The bands have a gap of 3.18 eV, against a gap of 2.61 eV in r²SCAN with spin–orbit coupling.", "Within 0.3 eV of their bottom, the conduction bands have minima at a point near k = (0.38, 0.38, 0.38) (8 valleys, in one spin–orbit branch), at a point near k = (0.5, 0.5, 0.35) (one valley, in one spin–orbit branch, 0.14 eV higher) and at R (one valley, in one spin–orbit branch, 0.21 eV higher). Here k is in the reciprocal axes of the conventional cell. Valleys with a barrier of under 15 meV between them count as one. Where the coupling parts the spins, a valley that is named for a point may lie beside it.", "The highest power factor is sought among the dopings of 10¹⁷ to 10²¹ per cm³ that give the coefficient the carriers' own sign, and leave the Fermi level within 0.5 eV of the gap. At 900 K it is still rising at one of those limits. At 300 K its coefficient is under 100 μV/K in size, so the carriers' own conduction of heat would leave a poor thermoelectric."]}, "run_times": {"this_property": ["r²SCAN+SOC single point with band energies, 4 runs (12 atoms, 54 k-points): from 16 s (bands at 9 k-points) to 33 s (bands at 40 k-points) on 16 vCPUs (Intel Xeon), summing to 97 s.", "r²SCAN+SOC single point with band energies, 2 runs (12 atoms, 54 k-points, bands at 4 k-points): 32 to 33 s each on 4 vCPUs (Intel Xeon).", "Gaussian-process model of a hybrid's correction to the bands, 3 runs: 2 s each on 4 vCPUs (Intel Xeon), summing to 6 s.", "HSE06+SOC single point with band energies, 4 runs (12 atoms, 3×3×3 k-mesh, light settings): from 78 s (bands at 6 k-points) to 2.9 min (bands at 9 k-points) on 32 vCPUs, summing to 9.1 min.", "BoltzTraP2, band interpolation and Boltzmann transport (12 atoms, 20 bands, 76 irreducible k-points): 16 s on 4 vCPUs (Intel Xeon).", "BoltzTraP2, band interpolation and search for valleys (12 atoms, 20 bands, 76 irreducible k-points): 6 s on 4 vCPUs (Intel Xeon).", "Together these used 5.4 vCPU-hours."]}}